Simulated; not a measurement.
{"formula": "Mg4Pd2InGa", "space_group": "P-6m2", "property": "Bader charges", "method": {"name": "r²SCAN, with Bader's analysis of the density", "program": "our DFT code", "known_error": "In our tests on over 100 crystals, our DFT code's and VASP's mean charges of an element differed by 0.01 e in the median, and by about 0.3 e at most, in perchlorates, where our DFT code's match a calculation with all the electrons."}, "notes": ["A Bader charge is not an oxidation state: in a salt it's usually smaller, and in an alloy it also counts how the atoms share the space.", "Our own script averages the atoms' charges, and gives any maximum of the density on a bond between two like atoms of a non-metal or metalloid to those atoms.", "Electrons between the atoms, as in an electride, count as an atom's unless the density has a maximum there."], "structure": {"cell": {"a": 4.523, "c": 8.548}, "sites": [["Mg", "2g", 0, 0, 0.3333], ["Mg", "2h", "1/3", "2/3", 0.1722], ["Pd", "1a", 0, 0, 0], ["Pd", "1d", "1/3", "2/3", 0.5], ["In", "1e", "2/3", "1/3", 0], ["Ga", "1f", "2/3", "1/3", 0.5]], "relaxed_in": "r²SCAN", "starting_structure": "a calculated one from the Open Quantum Materials Database"}, "values": {"mean_charges_e": {"Mg": 1.48, "Pd": -2.58, "In": -0.36, "Ga": -0.42}, "mean_basin_volumes_Å3": {"Mg": 7.3, "Pd": 36.1, "In": 26.5, "Ga": 23.7}}, "ground_state": {"method": "r²SCAN", "program": "our DFT code", "energy_above_hull_meV_per_atom": 26, "magnetic_order": "none"}, "run_times": {"this_property": ["Our DFT code, r²SCAN single point with Bader charges (8 atoms, 726 k-points): 24 s on 4 vCPUs (AMD EPYC)."]}}